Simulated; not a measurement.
{"formula": "Fe3Ir8", "space_group": "C2/m", "property": "magnetic moments under pressure", "method": {"name": "r²SCAN, from cells of slightly less and more volume with the shape and atoms relaxed, at 0 K", "program": "dft", "known_error": "In our tests of r²SCAN on three strongly magnetic metals, the net moment's fall with pressure was within 12% of the measured one in two of them, but three times too small in YFe₂, and in 29 crystals whose d ln m/d ln V was 1 or more, another meta-GGA found no magnetic order in half, and typically differed by a factor of two in the rest."}, "notes": ["The values leave out spin–orbit coupling.", "The remaining notes are on the crystal's structure and ground state.", "r²SCAN puts the magnetic metals Cr, Fe and Co too low in energy beside many of their compounds, so one that has been made can seem unstable, most of all where that element is among its competing phases.", "r²SCAN can give a metal moments that are too large, or that the real one lacks, and can choose the wrong order."], "values": {"log_moment_slope_with_log_volume": 0.8, "hydrostatic_bulk_modulus_GPa": 301}, "structure": {"cell": {"a": 8.487, "b": 3.79, "c": 9.718, "beta": 105.17}, "sites": [["Fe", "2a", 0, 0, 0], ["Fe", "4i", 0.0889, 0, 0.637], ["Ir", "4i", 0.1824, 0, 0.2736], ["Ir", "4i", 0.2735, 0, 0.909], ["Ir", "4i", 0.3629, 0, 0.5448], ["Ir", "4i", 0.4544, 0, 0.1819]], "relaxed_in": "r²SCAN", "starting_structure": "a calculated one from the Alexandria database"}, "ground_state": {"method": "r²SCAN", "program": "dft", "energy_above_hull_meV_per_atom": 27, "magnetic_order": "ferrimagnetic"}, "notes_on_the_results": {"notes": ["With 2% less and more volume (steps of 0.02 in ln V), and the shape and atoms relaxed, in the same magnetic order, the pressure changes by +6.31 and −5.73 GPa, which is a bulk modulus of 301 GPa. Each 1% of volume changes a by 0.33%, b by 0.33% and c by 0.33%, and the angles too.", "The integral of the spin density's size, which is 0.99 μB per atom, changes by −1.65% when squeezed and by +1.54% when stretched, so d ln m/d ln V is 0.80. The net moment changes by −0.049 and +0.045 μB per formula unit."]}, "run_times": {"this_property": ["r²SCAN relaxation in a fixed cell, 7 runs (11 atoms, 588 k-points, spin-polarised): from 40 s (2 steps) to 73 s (4 steps) on 16 vCPUs (AMD EPYC), summing to 6.8 min."]}}